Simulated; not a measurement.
{"formula": "Mg3NiAu4", "space_group": "P4/mmm", "property": "relaxed structure and formation energy", "method": {"name": "r²SCAN", "program": "our DFT code", "known_error": "On alloys and other crystals with few anions or none in our tests, it missed measured formation enthalpies by 0.05 eV per atom and volumes by 1.5% on average. Its competing phases and elements may have used any of our builds. Put on one zero, their energies agreed within 0.13 meV per atom in nine of ten, but about one magnetic run in fifty ended in another state."}, "notes": ["A learned potential took the relaxation's first steps, and DFT finished it. No distortion of lower symmetry was looked for, except any that an order of spins or orbitals brings, so the crystal may be unstable against one.", "The values with spin–orbit coupling rest on a further run, with no atom moved. All the others leave it out. In our tests on six compounds, our DFT code and VASP differed by 0.01 eV per atom on average in the coupling's effect on the formation energy.", "The hull is built from a list of measured and predicted phases of these elements, in the same method. Most of those were relaxed by a learned potential and then loosely by DFT, which in a few left the potential's cell as it was.", "In our tests the cohesive energies of 22 transition metals missed by 0.4 eV per atom on average, and a compound carries its elements' errors in proportion.", "The states at the Fermi level are averaged over about 0.1 eV.", "A label such as Mg1 counts that element's sites, in the structure's order.", "The formation energy is relative to hcp Mg, ferromagnetic fcc Ni and fcc Au.", "Our list of phases has no other structure of this formula, so none was compared."], "structure": {"cell": {"a": 3.215, "c": 12.768}, "sites": [["Mg", "1a", 0, 0, 0], ["Mg", "2g", 0, 0, 0.2647], ["Ni", "1b", 0, 0, 0.5], ["Au", "2h", 0.5, 0.5, 0.1314], ["Au", "2h", 0.5, 0.5, 0.3887]], "relaxed_in": "r²SCAN", "before_relaxation": {"source": "a calculated one from the Alexandria database", "space_group": "P4/mmm", "cell": {"a": 3.343, "c": 12.225}, "sites": [["Mg", "1a", 0, 0, 0], ["Mg", "2g", 0, 0, 0.2641], ["Ni", "1b", 0, 0, 0.5], ["Au", "2h", 0.5, 0.5, 0.1307], ["Au", "2h", 0.5, 0.5, 0.3858]]}}, "values": {"formation_energy_eV_per_atom": -0.421, "energy_above_hull_meV_per_atom": 65, "cohesive_energy_eV_per_atom": 3.36, "band_gap_eV": 0.0, "states_at_fermi_level_per_eV_per_atom": 0.4, "unenhanced_sommerfeld_coefficient_mJ_per_K2_per_mol_of_atoms": 0.94, "density_g_per_cm3": 11.57, "volume_Å3_per_atom": 16.49, "magnetic_order": "none", "formation_energy_with_spin_orbit_eV_per_atom": -0.433, "band_gap_with_spin_orbit_eV": 0.0, "states_at_fermi_level_with_spin_orbit_per_eV_per_atom": 0.4, "dimensions_of_bonding": 3, "is_polar": false, "nearest_neighbours_Å": {"Ni–Au": 2.68, "Mg–Au": 2.77}, "neighbours": {"Mg1": "8 Au at 2.82 Å and 4 Mg at 3.21 Å", "Mg2": "8 Au (4 at 2.77 and 4 at 2.84 Å), 1 Ni at 3.00 Å and 4 Mg at 3.21 Å", "Ni": "8 Au at 2.68 Å and 2 Mg at 3.00 Å", "Au1": "8 Mg (4 at 2.82 and 4 at 2.84 Å) and 6 Au (4 at 3.21, 1 at 3.29 and 1 at 3.35 Å)", "Au2": "4 Ni at 2.68 Å, 4 Mg at 2.77 Å and 6 Au (1 at 2.84, 4 at 3.21 and 1 at 3.29 Å)"}, "shortest_distances_of_other_pairs_Å": {"Ni–Ni": 3.21}, "lowest_mixture_of_other_formulas": [{"formula": "Mg2Au3", "space_group": "I4/mmm", "share_of_atoms": 0.625, "formation_energy_eV_per_atom": -0.533, "structure_is_from": "Alexandria"}, {"formula": "MgAu", "space_group": "Pm-3m", "share_of_atoms": 0.25, "formation_energy_eV_per_atom": -0.61, "structure_is_from": "the Materials Project"}, {"formula": "Ni", "share_of_atoms": 0.125}], "energy_above_that_mixture_meV_per_atom": 65}, "notes_on_the_results": {"notes": ["Weak moments appear on a coarse mesh of k-points, but not on the finest."]}, "run_times": {"relaxation_and_ground_state": ["The learned potential PET-OMat, first guess at the structure, which DFT may not use (8 atoms): 7 s on 4 vCPUs (Intel Xeon).", "Our DFT code, r²SCAN single point, 10 runs: from 6 s (8 atoms, 256 k-points, light settings) to 45 s (16 atoms, 128 k-points, spin-polarised, light settings) on 4 vCPUs (AMD EPYC), summing to 4.1 min.", "Our DFT code, r²SCAN single point, 4 runs (16 atoms, spin-polarised): from 13 s to 44 s (both of those: 128 k-points, light settings) on 16 vCPUs (AMD EPYC), summing to 1.9 min.", "Our DFT code, r²SCAN relaxation, 2 runs (8 atoms, 256 k-points, spin-polarised, 6 steps): 14 to 20 s each on 16 vCPUs (AMD EPYC).", "Our DFT code, r²SCAN single point with band energies (8 atoms, 324 k-points, bands at 175 k-points): 16 s on 4 vCPUs (AMD EPYC).", "Our DFT code, r²SCAN single point with density of states (8 atoms, 243 k-points, 1,944-point k-mesh for the density of states): 9 s on 4 vCPUs (AMD EPYC).", "Our DFT code, r²SCAN+SOC single point with density of states (8 atoms, 243 k-points, 1,944-point k-mesh for the density of states): 23 s on 16 vCPUs (AMD EPYC).", "Together these used 64 vCPU-minutes."]}}